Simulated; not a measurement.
{"series": "Cl adatoms on faces of Ag", "what_changes": "the face", "about": "These values are gathered from the members' own records, and the series may have further members that aren't given here. A pair of members is compared in the methods that have both. The methods disagree on it if two put it in opposite orders, each by more than any stated margin, and it's otherwise too close to tell if one is within that margin. Signs are counted likewise. A percentage is null where the mean size is within the margin. Agreement between methods doesn't show that they're right.", "quantities": [{"quantity": "barrier for hopping, in the easiest direction, in eV", "methods_and_checks": ["Plane-wave PAW in the DFT code. Sites and paths were searched on a learned potential that was corrected to each member's first method, and were converged in every semilocal one, while any hybrid's values are single points. A barrier for hopping is the highest saddle on the lowest route that was found from the adatom's lowest site to a copy of it, less that site's energy. On flat faces, mostly of metals, r²SCAN+rVV10's barriers have a median error of 26% against 87 measurements, which misses our mark of 20%."], "members": [{"member": "Ag(100)", "r²SCAN+rVV10": 0.155, "PBEsol": 0.142, "RPBE": 0.051}, {"member": "Ag(110)", "r²SCAN+rVV10": 0.018, "PBEsol": 0.034, "RPBE": 0.142}, {"member": "Ag(111)", "r²SCAN+rVV10": 0.076, "PBEsol": 0.081, "RPBE": 0.053}], "agreement": {"margin": 0.02, "all methods": {"on_each_member's_sign": {"agree": 2, "disagree": 0, "too_close_to_tell": 1}, "on_each_pair's_order": {"agree": 0, "disagree": 2, "too_close_to_tell": 1}}, "PBEsol against r²SCAN+rVV10": {"on_each_member's_sign": {"agree": 2, "disagree": 0, "too_close_to_tell": 1}, "on_each_pair's_order": {"agree": 3, "disagree": 0}, "mean_difference": 0.00267, "mean_absolute_difference_as_percent_of_the_mean_size": 13.7, "mean_absolute_difference_in_changes_between_members_as_percent_of_their_mean_size": 21.2}, "RPBE against r²SCAN+rVV10": {"on_each_member's_sign": {"agree": 2, "disagree": 0, "too_close_to_tell": 1}, "on_each_pair's_order": {"agree": 0, "disagree": 2, "too_close_to_tell": 1}, "mean_difference": -0.001, "mean_absolute_difference_as_percent_of_the_mean_size": 100.8, "mean_absolute_difference_in_changes_between_members_as_percent_of_their_mean_size": 166.4}}}, {"quantity": "adsorption energy, in eV", "methods_and_checks": ["Plane-wave PAW in the DFT code. Sites and paths were searched on a learned potential that was corrected to each member's first method, and were converged in every semilocal one, while any hybrid's values are single points. An adsorption energy is from the clean slab and the free atom, and is negative where the atom binds. Against 26 measured adsorption energies of metal atoms, nearly all on metals, r²SCAN+rVV10's median error is 26% (0.53 eV; always guessing the measured median gives 15%), and it binds too strongly in 21. That misses our mark of 10%."], "members": [{"member": "Ag(100)", "r²SCAN+rVV10": -3.465, "PBEsol": -3.388, "RPBE": -2.786}, {"member": "Ag(110)", "r²SCAN+rVV10": -3.449, "PBEsol": -3.365, "RPBE": -2.874}, {"member": "Ag(111)", "r²SCAN+rVV10": -3.285, "PBEsol": -3.235, "RPBE": -2.694}], "agreement": {"margin": 0.02, "all methods": {"on_each_member's_sign": {"agree": 3, "disagree": 0}, "on_each_pair's_order": {"agree": 2, "disagree": 1}}, "PBEsol against r²SCAN+rVV10": {"on_each_member's_sign": {"agree": 3, "disagree": 0}, "on_each_pair's_order": {"agree": 2, "disagree": 0, "too_close_to_tell": 1}, "mean_difference": 0.0703, "mean_absolute_difference_as_percent_of_the_mean_size": 2.1, "mean_absolute_difference_in_changes_between_members_as_percent_of_their_mean_size": 18.9}, "RPBE against r²SCAN+rVV10": {"on_each_member's_sign": {"agree": 3, "disagree": 0}, "on_each_pair's_order": {"agree": 2, "disagree": 0, "too_close_to_tell": 1}, "mean_difference": 0.615, "mean_absolute_difference_as_percent_of_the_mean_size": 18.1, "mean_absolute_difference_in_changes_between_members_as_percent_of_their_mean_size": 57.8}}}]}